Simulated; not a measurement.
{"formula": "SrMgSn(PO4)2", "space_group": "P-1", "property": "band gap under pressure", "method": {"name": "r²SCAN, from cells of slightly less and more volume with the shape and atoms relaxed, at 0 K", "program": "dft", "known_error": "In our tests of r²SCAN on nine mostly stiff crystals without moments, the gap's dE/d ln V was on average 1.0 eV from the measured one and its dE/dP 7 meV per GPa, though a soft crystal's error per GPa can be many times that."}, "notes": ["The slopes leave out spin–orbit coupling, which can change them.", "The remaining notes are on the crystal's structure and ground state.", "The gap in r²SCAN is typically 20 to 30% too narrow, by our tests."], "caution": "The crystal's structure or ground state is in some doubt; see the notes after the results.", "structure": {"cell": {"a": 5.393, "b": 8.337, "c": 9.518, "alpha": 110.28, "beta": 106.14, "gamma": 92.78}, "sites": [["Sr", "2i", 0.1065, 0.2588, 0.5049], ["Mg", "2i", 0.3832, 0.6963, 0.8863], ["Sn", "2i", 0.0182, 0.8381, 0.1218], ["P", "2i", 0.1809, 0.5157, 0.2458], ["P", "2i", 0.4484, 0.9821, 0.7361], ["O", "2i", 0.0517, 0.6019, 0.8995], ["O", "2i", 0.1399, 0.7073, 0.2743], ["O", "2i", 0.1621, 0.4877, 0.3921], ["O", "2i", 0.2394, 0.0436, 0.6328], ["O", "2i", 0.312, 0.0631, 0.3198], ["O", "2i", 0.3126, 0.8277, 0.7532], ["O", "2i", 0.4417, 0.4887, 0.2128], ["O", "2i", 0.4144, 0.8671, 0.0988]], "relaxed_in": "r²SCAN", "starting_structure": "a calculated one from the Alexandria database"}, "values": {"gap_slope_with_pressure_meV_per_GPa": null, "gap_slope_with_log_volume_eV": null, "least_direct_gap_slope_with_log_volume_eV": null, "hydrostatic_bulk_modulus_GPa": null}, "ground_state": {"method": "r²SCAN", "program": "dft", "energy_above_hull_meV_per_atom": 46, "band_gap_eV": 3.97, "band_gap_with_spin_orbit_eV": 3.95, "magnetic_order": "none"}, "notes_on_the_results": {"notes": ["Under pressure the stress doesn't follow the strain smoothly, as happens near a transition, so the numbers that follow may be far off, and don't count as results. With 2% less and more volume (steps of 0.02 in ln V), and the shape and atoms relaxed, the pressure changes by +0.79 and −0.39 GPa, which is a bulk modulus of 29.4 GPa. Each 1% of volume changes a by 0.46%, b by 0.12% and c by 0.20%, and the angles too. The r²SCAN gap changes by −35 meV when squeezed and by +61 meV when stretched. Those make no single slope. The squeezed side alone gives a dE/d ln V of 1.74 eV and the stretched side 3.03, and neither counts as a result. The least direct gap changes by −35 meV when squeezed and by +61 meV when stretched. Those make no single slope. The squeezed side alone gives a dE/d ln V of 1.74 eV and the stretched side 3.03, and neither counts as a result.", "The remaining notes are on the crystal's structure and ground state.", "The crystal's relaxation moved far from the starting structure."]}, "run_times": {"this_property": ["r²SCAN relaxation in a fixed cell, 11 runs (26 atoms, 112 k-points): from 40 s (6 steps) to 71 s (8 steps) on 16 vCPUs, summing to 10 min.", "r²SCAN single point with band energies, 3 runs (26 atoms, 36 k-points, bands at 78 k-points): 10 to 17 s each on 16 vCPUs (AMD EPYC), summing to 40 s.", "Together these used 2.9 vCPU-hours."]}}